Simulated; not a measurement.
{"formula": "Cs4Np3Si4O17", "space_group": "C2/m", "property": "Bader charges", "method": {"name": "r²SCAN+U (U = 1 eV on Np), with Bader's analysis of the density", "program": "our DFT code", "known_error": "In our tests on over 100 crystals, our DFT code's and VASP's mean charges of an element differed by 0.01 e in the median, and by about 0.3 e at most, in perchlorates, where our DFT code's match a calculation with all the electrons."}, "notes": ["Sites are numbered by element in the order of the structure's list, and are given only where an element's atoms differ by 0.05 e or more.", "A Bader charge is not an oxidation state: in a salt it's usually smaller, and in an alloy it also counts how the atoms share the space.", "Our own script averages the atoms' charges, and gives any maximum of the density on a bond between two like atoms of a non-metal or metalloid to those atoms.", "The values leave out spin–orbit coupling.", "The remaining notes are on the crystal's structure and ground state.", "The ground state's moments on neptunium are the spins alone, without the orbital moments that spin–orbit coupling brings. The real moments on neptunium, and their order, may be quite different, or they may vanish.", "r²SCAN+U can choose the wrong magnetic order, or give one to a crystal that really has none."], "caution": "The crystal's structure or ground state is in some doubt; see the notes after the results.", "structure": {"cell": {"a": 11.54, "b": 7.574, "c": 11.86, "beta": 106.63}, "sites": [["Cs", "4i", 0.3188, 0, 0.4814], ["Cs", "4i", 0.3511, 0, 0.0776], ["Np", "2a", 0, 0, 0], ["Np", "4i", 0.0493, 0, 0.6854], ["Si", "8j", 0.1604, 0.2943, 0.2339], ["O", "2c", 0, 0, 0.5], ["O", "4i", 0.0899, 0, 0.8788], ["O", "4i", 0.3871, 0, 0.7842], ["O", "8j", 0.0918, 0.2015, 0.3208], ["O", "8j", 0.1251, 0.2031, 0.1051], ["O", "8j", 0.1943, 0.2024, 0.7031]], "relaxed_in": "r²SCAN+U (U = 1 eV on Np)", "starting_structure": "a guess, made by putting other elements into another crystal's structure, and relaxing or resizing it with learned potentials"}, "values": {"mean_charges_e": {"Cs": 0.89, "Np": 2.76, "Si": 3.31, "O": -1.48}, "charges_of_unlike_sites_e": {"O1": -1.15, "O2": -1.11, "O3": -1.71, "O4": -1.52, "O5": -1.53, "O6": -1.53}, "mean_basin_volumes_Å3": {"Cs": 35.9, "Np": 15.8, "Si": 2.8, "O": 17.1}}, "ground_state": {"method": "r²SCAN+U", "program": "our DFT code", "energy_above_hull_meV_per_atom": 20, "magnetic_order": "ferrimagnetic", "kind_of_order_is_decided_in_this_method": false}, "notes_on_the_results": {"notes": ["The remaining notes are on the crystal's structure and ground state.", "The magnetic order is undecided, since the lowest states are too close to rank with confidence.", "An order of the f orbitals strains the crystal by up to 0.3% and shifts atoms by up to 0.04 Å, which is averaged out in the structure that is given."]}, "run_times": {"this_property": ["Our DFT code, r²SCAN+U single point with Bader charges (28 atoms, 96 k-points, spin-polarised): 4.0 min on 16 vCPUs (Intel Xeon)."]}}